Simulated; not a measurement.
{"formula": "MnPa2SeS4", "space_group": "C2/m", "property": "altermagnetism and spin splitting", "method": {"name": "r²SCAN", "program": "dft", "known_error": "Its classing of a given order agreed with a second analysis for all 137 antiferromagnets in our tests, so it is as sure as the calculated order and structure."}, "notes": ["In the calculated order, spins are opposed in all of the Mn–Pa pairs at 3.76 Å and in none of the Mn–Mn pairs at 3.79 Å. The real crystal's pattern can be another.", "The values leave out spin–orbit coupling.", "The remaining notes are on the crystal's structure and ground state.", "Few compounds of Pa have been made, so a missing competing phase is likelier than usual.", "A partly filled 5f shell has several states in r²SCAN, and a calculation can end in one that is up to 0.1 eV per atom above the lowest, with another gap and another ranking of the magnetic orders.", "The moments on protactinium are the spins alone, without the orbital moment, which opposes the spin and is usually as large or larger. The real moments on protactinium, and their order, may be quite different, or they may vanish.", "r²SCAN puts the filled 5f levels of protactinium too high and the empty ones too low, which can close a gap.", "r²SCAN can give a metal moments that are too large, or that the real one lacks, and can choose the wrong order."], "caution": "The crystal's structure or ground state is in some doubt; see the notes after the results.", "values": {"is_altermagnet": false, "largest_spin_moment_within_a_sphere_μB": 4.29}, "structure": {"cell": {"a": 12.249, "b": 3.787, "c": 7.877, "beta": 112.26}, "sites": [["Mn", "2a", 0, 0, 0], ["Pa", "4i", 0.1798, 0, 0.7044], ["Se", "2d", 0, 0.5, 0.5], ["S", "4i", 0.1652, 0, 0.3174], ["S", "4i", 0.3711, 0, 0.0596]], "relaxed_in": "r²SCAN", "starting_structure": "a calculated one from the Alexandria database"}, "ground_state": {"method": "r²SCAN", "program": "dft", "energy_above_hull_meV_per_atom": 37, "magnetic_order": "antiferromagnetic"}, "notes_on_the_results": {"notes": ["It isn't an altermagnet, since a translation takes one spin's atoms to the other's, which makes the two spins' bands the same at every k-point. None of the orders that were searched is one.", "The remaining notes are on the crystal's structure and ground state.", "The ground state's bands, in r²SCAN, touch or overlap only slightly, and that functional can close a real gap.", "Spin–orbit coupling takes the ground state's density of states at the Fermi level from 0.09 to 0.14 per eV per atom."]}}